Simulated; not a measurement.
{"formula": "SmRh2", "space_group": "Fd-3m", "property": "Bader charges", "method": {"name": "r²SCAN, with Bader's analysis of the density", "program": "our DFT code", "known_error": "In our tests on ten compounds of lanthanides with 4f in the core, our DFT code's charge on the lanthanide was 0.03 to 0.08 e higher than VASP's, and no other element's differed by more."}, "notes": ["A Bader charge is not an oxidation state: in a salt it's usually smaller, and in an alloy it also counts how the atoms share the space.", "Our own script averages the atoms' charges, and gives any maximum of the density on a bond between two like atoms of a non-metal or metalloid to those atoms.", "Electrons between the atoms, as in an electride, count as an atom's unless the density has a maximum there.", "The remaining notes are on the crystal's structure and ground state.", "Sm is calculated as trivalent, with its 4f electrons held in the core, so their moment and levels are left out. Its PAW file is pslibrary's, regenerated with an added f projector that was set by agreement with VASP."], "structure": {"origin_choice": 2, "cell": {"a": 7.554}, "sites": [["Sm", "8a", 0.125, 0.125, 0.125], ["Rh", "16d", 0.5, 0.5, 0.5]], "relaxed_in": "r²SCAN", "starting_structure": "a measured one from the Crystallography Open Database"}, "values": {"mean_charges_e": {"Sm": 1.47, "Rh": -0.73}, "mean_basin_volumes_Å3": {"Sm": 17.1, "Rh": 18.4}}, "ground_state": {"method": "r²SCAN", "program": "our DFT code", "energy_above_hull_meV_per_atom": 0, "magnetic_order_without_4f_moments": "none"}, "run_times": {"this_property": ["Our DFT code, r²SCAN single point with Bader charges (6 atoms, 9×9×9 k-mesh): 11 s on 4 vCPUs (AMD EPYC)."]}}